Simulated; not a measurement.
{"formula": "CaLa4S5", "space_group": "I4/m", "property": "plasma frequency and Fermi velocity", "method": {"name": "r²SCAN+rVV10", "program": "The DFT code and BoltzTraP2 26.3.1", "known_error": "In our tests on 28 metals, its plasma frequencies missed the measured ones by 13% in the median and were mostly too high, most of all in the magnets Fe and FeSn, at 1.7 and 2.6 times the measured."}, "notes": ["BoltzTraP2 interpolated the bands from 914 irreducible k-points. The sums over the Fermi surface are at 300 K, without spin–orbit coupling. The plasma frequency is Drude's, unscreened. All electrons are taken to have one mean free path λ, which isn't calculated. Correlations that make electrons heavier are left out."], "structure": {"cell": {"a": 9.219, "c": 5.833}, "sites": [["Ca", "2a", 0, 0, 0], ["La", "8h", 0.1988, 0.4013, 0], ["S", "2b", 0, 0, 0.5], ["S", "8h", 0.0978, 0.7085, 0]], "relaxed_in": "r²SCAN+rVV10", "starting_structure": "a calculated one from the Alexandria database"}, "values": {"plasma_frequency_eV": 4.29, "rms_fermi_velocity_1e5_m_per_s": 6.27, "resistivity_times_mean_free_path_1e-16_ohm_m2": 17.9, "lowest_plasma_frequency_eV": 3.98, "highest_plasma_frequency_eV": 4.84, "resistivity_times_mean_free_path_along_best_axis_1e-16_ohm_m2": 14.3, "resistivity_times_mean_free_path_along_worst_axis_1e-16_ohm_m2": 20.4}, "ground_state": {"method": "r²SCAN+rVV10", "program": "dft", "energy_above_hull_meV_per_atom": 30, "magnetic_order": "none"}, "notes_on_the_results": {"notes": ["The plasma frequency is 3.98 eV in the ab plane and 4.84 along c, with a root mean square of 4.29. On their own k-mesh, these sums have 0.44 states per eV and atom at the Fermi level.", "The resistivity times λ is 20.4 × 10⁻¹⁶ Ω m² in the ab plane and 14.3 along c, with a harmonic mean of 17.9."]}, "run_times": {"this_property": ["r²SCAN+rVV10 single point with band energies, 7 runs (10 atoms, 180 k-points): from 9 s (bands at 50 k-points) to 35 s (bands at 914 k-points) on 16 vCPUs (AMD EPYC), summing to 2.5 min.", "BoltzTraP2, band interpolation and Boltzmann transport, 4 runs (10 atoms, 5 bands): from 4 s (50 irreducible k-points) to 6 s (914 irreducible k-points) on 4 vCPUs (AMD EPYC), summing to 21 s.", "Together these used 41 vCPU-minutes."]}}